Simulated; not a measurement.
{"formula": "Tl2AgCuCl6", "space_group": "I4/mmm", "property": "band gap", "method": {"name": "HSE06, without phonons or spin–orbit coupling, but for the values that name the coupling", "program": "dft", "known_error": "In our tests HSE06 closed several narrow gaps, of up to 0.3 eV, and an optical one of 0.75 eV. A zero can also be false where the real crystal has a lower symmetry."}, "notes": ["The calculation keeps the crystal's symmetry, so it could miss a gap that needs orbitals or charges to order, or atoms to pair.", "The remaining notes are on the crystal's structure and ground state.", "r²SCAN binds monovalent Cu in halides too weakly against divalent Cu and the metal, by 0.3 to 0.5 eV for each Cu atom in our tests against measurement. So it makes the real CuCl, CuBr and CuI unstable, and halides with less Cu too stable."], "caution": "The crystal's structure or ground state is in some doubt; see the notes after the results.", "structure": {"cell": {"a": 6.906, "c": 9.908}, "sites": [["Tl", "4d", 0, 0.5, 0.25], ["Ag", "2a", 0, 0, 0], ["Cu", "2b", 0, 0, 0.5], ["Cl", "4e", 0, 0, 0.2472], ["Cl", "8h", 0.2642, 0.2642, 0]], "relaxed_in": "r²SCAN+rVV10", "starting_structure": "a calculated one from the Alexandria database"}, "values": {"band_gap_eV": 0.0, "band_gap_with_spin_orbit_eV": 0.0}, "ground_state": {"method": "r²SCAN+rVV10", "program": "dft", "energy_above_hull_meV_per_atom": 10, "band_gap_eV": 0.0, "band_gap_with_spin_orbit_eV": 0.0, "magnetic_order": "none"}, "notes_on_the_results": {"notes": ["When HSE06 is made self-consistent with spin–orbit coupling, there is still no gap.", "The remaining notes are on the crystal's structure and ground state.", "In our runs, under 1% of the halogen-rich crystals that began from a measured structure were metals without moments. So the real crystal may distort, split its valences or take moments, and have a gap, though HSE06 seldom opened one in such a metal's own structure."]}, "run_times": {"this_property": ["HSE06 single point with band energies (10 atoms, 75 k-points, bands at 5 k-points): 56 s on 16 vCPUs (Intel Xeon).", "HSE06 single point (10 atoms, 75 k-points): 21 s on 16 vCPUs (Intel Xeon).", "r²SCAN+SOC single point with band energies (10 atoms, 5×5×5 k-mesh, with a search for the band edges over many further k-points): 21 s on 16 vCPUs (Intel Xeon).", "HSE06+SOC single point with band energies (10 atoms, 75 k-points, bands at 3 k-points): 94 s on 32 vCPUs (AMD EPYC).", "r²SCAN single point, 2 runs (10 atoms): 10 s (75 k-points) and 21 s (7×7×7 k-mesh) on 4 vCPUs (Intel Xeon).", "r²SCAN single point with band energies (10 atoms, 200 k-points, bands at 106 k-points): 11 s on 16 vCPUs (Intel Xeon).", "Together these used 81 vCPU-minutes."]}}